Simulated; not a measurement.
{"material": "amorphous Cu₇₁Mo₂₉", "family": "amorphous metals", "design": {"base": "Cu", "second": "Mo", "second_percent": 29, "third": null, "third_percent": 0, "fourth": null, "fourth_percent": 0}, "nominal_atomic_percent": {"Cu": 71.0, "Mo": 29.0}, "method": "One cell of this glass, which learned potentials quenched from the melt and DFT then relaxed. One cell's values scatter about the glass's. So fast a quench leaves more disorder than a real glass has, and the composition may really crystallise or unmix. VASP then calculated the cells in r²SCAN at one k-point, without spin. A cell counts as relaxed if no force is over 0.15 eV/Å. For the moduli, our DFT code relaxed the atoms of this cell further, to a tolerance of 0.01 eV/Å, in r²SCAN at one k-point, at VASP's volume and with spin treated as in VASP. No atom moved by more than 0.03 Å. Our DFT code then relaxed the atoms again under each of six strains, at ±1%. A cell gives no moduli if an atom then moves by over 0.15 Å. One k-point is coarse for a metal, so a finer mesh could move the moduli either way. The moduli are Voigt's averages, an upper bound. Neighbours are counted within the mean of their solid-angle shells, and their means are over the atoms. The mean bond length averages each kind of bond's median. The formation energy is from the elements' crystals and molecules, whose runs had their own cutoff and k-meshes, with no correction.", "check_against_measurements": {"summary": "Against measurements on amorphous metals, this method's mean error, and its root-mean-square error in a change, were: density 3% high and 9% (31 cases); Young's modulus 9% low and 17% (58 cases, and 2 with no value). Over amorphous materials of all sorts, they were 1% high and 2% for 50 bond lengths, and 1% high and 13% for 53 coordination numbers. No formation energy or thermal conductivity was compared. Magnetisations were compared almost only for alloys rich in Fe, Co and Ni. The spins start parallel, so a dilute alloy can keep a moment here and really be no ferromagnet, as Co₄₅Y₅₅ did, with 0.12 T. Moduli for which DFT relaxed the atoms under strain, as here, weren't compared with measurements. In those that were, a learned potential proposed how the atoms shift, which relaxes them less fully, and so gives stiffer values. So this record's method is probably further below measured moduli, on average, than that comparison shows.", "properties": {"density": {"bar": "missed, with an error in a change of 9%, against a bar of 5.5% and 80% for predicting no change", "least_change_taken_as_resolved": "10%"}, "Young's modulus": {"bar": "unchecked", "least_change_taken_as_resolved": "22%"}}}, "caution": "Some of these results are doubtful; see the notes after them.", "atoms_in_the_cell": {"Cu": 70, "Mo": 29}, "density_g_per_cm3": 9.298, "youngs_modulus_gpa": 94.319, "mean_coordination": 12.485, "mean_bond_length_angstrom": 2.646, "formation_energy_ev_per_atom": 0.243, "bulk_modulus_gpa": 172.548, "shear_modulus_gpa": 33.473, "failures": [], "structure_from_the_learned_potential": {"cubic_cell_side_angstrom": 10.902, "positions_angstrom": {"Cu": [[5.054, 3.179, 4.652], [2.949, 4.629, 3.246], [4.431, 9.694, 4.809], [9.166, 1.799, 1.341], [2.893, 2.288, 3.818], [7.475, 5.587, 1.726], [7.458, 10.808, 7.975], [8.158, 0.875, 10.109], [4.15, 7.93, 6.413], [6.407, 2.383, 9.473], [3.793, 9.24, 2.48], [1.586, 4.102, 5.148], [2.959, 7.963, 0.519], [10.317, 7.859, 4.394], [5.714, 4.004, 6.875], [4.325, 5.338, 5.265], [2.071, 8.559, 4.701], [2.353, 3.005, 1.474], [9.747, 2.223, 3.794], [6.08, 6.367, 7.075], [8.207, 6.588, 8.442], [6.658, 1.759, 0.952], [7.676, 7.98, 1.286], [9.532, 9.191, 2.234], [10.226, 10.691, 0.452], [4.755, 6.561, 9.592], [3.217, 0.753, 1.849], [3.704, 5.848, 7.49], [9.289, 6.246, 10.827], [8.494, 9.278, 4.575], [5.125, 10.15, 7.285], [9.528, 4.404, 1.821], [9.697, 6.781, 2.268], [10.158, 2.053, 9.798], [0.722, 1.196, 2.324], [6.897, 6.512, 10.465], [8.191, 4.786, 6.869], [8.181, 6.894, 5.725], [5.29, 7.26, 1.596], [10.817, 10.331, 3.874], [7.441, 7.145, 3.532], [8.311, 3.579, 10.731], [5.977, 4.218, 0.367], [5.732, 1.688, 7.331], [7.768, 10.282, 0.913], [5.306, 5.256, 2.869], [4.698, 3.064, 2.185], [4.982, 7.383, 4.112], [6.429, 8.495, 5.784], [5.452, 10.581, 1.253], [3.028, 6.917, 2.777], [0.709, 5.924, 3.634], [2.387, 10.749, 3.899], [0.133, 3.126, 0.708], [0.07, 8.211, 0.212], [0.622, 3.583, 3.067], [6.686, 5.164, 4.85], [6.398, 8.395, 8.367], [0.931, 8.081, 2.535], [3.598, 10.206, 10.758], [5.697, 8.681, 10.657], [3.857, 8.679, 8.815], [2.266, 6.365, 5.38], [1.555, 9.955, 1.318], [6.34, 9.269, 3.142], [6.925, 4.628, 8.944], [8.399, 8.694, 9.93], [4.121, 1.052, 5.631], [5.799, 10.895, 9.698], [1.92, 7.715, 7.313]], "Mo": [[10.272, 3.385, 6.224], [2.538, 10.351, 6.834], [2.033, 6.42, 9.667], [10.032, 10.471, 8.736], [10.194, 4.589, 8.992], [4.208, 3.934, 9.096], [0.179, 9.529, 6.478], [1.308, 4.892, 7.663], [3.039, 2.906, 6.908], [10.566, 6.304, 6.381], [7.334, 3.238, 2.952], [0.838, 1.435, 7.788], [3.498, 0.998, 8.678], [1.479, 9.645, 9.152], [7.865, 0.589, 3.222], [9.446, 0.595, 5.953], [1.564, 1.003, 10.47], [8.585, 2.331, 7.778], [1.119, 5.635, 0.924], [10.61, 7.364, 8.673], [9.234, 4.881, 4.336], [1.854, 3.487, 9.756], [5.435, 0.929, 3.429], [0.932, 1.446, 5.309], [3.515, 5.204, 0.627], [6.731, 0.131, 5.421], [4.235, 2.086, 10.798], [8.853, 8.789, 7.218], [7.562, 2.651, 5.358]]}}, "structure_relaxed_by_dft": {"cubic_cell_side_angstrom": 10.89, "positions_angstrom": {"Cu": [[5.072, 3.163, 4.655], [2.971, 4.639, 3.238], [4.434, 9.713, 4.761], [9.165, 1.745, 1.356], [2.91, 2.275, 3.777], [7.478, 5.547, 1.702], [7.425, 10.852, 7.949], [8.131, 0.847, 10.098], [4.097, 7.947, 6.382], [6.358, 2.358, 9.399], [3.84, 9.218, 2.45], [1.653, 4.068, 5.145], [3.09, 7.943, 0.442], [10.377, 7.864, 4.431], [5.744, 3.979, 6.898], [4.312, 5.305, 5.31], [2.087, 8.501, 4.698], [2.346, 3.018, 1.484], [9.782, 2.217, 3.815], [6.032, 6.373, 7.088], [8.209, 6.594, 8.407], [6.628, 1.76, 0.921], [7.708, 7.955, 1.277], [9.529, 9.171, 2.253], [10.211, 10.596, 0.401], [4.757, 6.555, 9.593], [3.235, 0.738, 1.858], [3.646, 5.878, 7.523], [9.353, 6.177, 10.798], [8.503, 9.216, 4.579], [5.096, 10.137, 7.244], [9.503, 4.381, 1.882], [9.692, 6.754, 2.287], [10.142, 2.057, 9.835], [0.686, 1.18, 2.289], [6.938, 6.535, 10.424], [8.178, 4.787, 6.847], [8.133, 6.898, 5.695], [5.327, 7.215, 1.587], [10.726, 10.408, 3.887], [7.39, 7.108, 3.508], [8.309, 3.555, 10.744], [5.989, 4.213, 0.328], [5.745, 1.665, 7.234], [7.748, 10.288, 0.982], [5.327, 5.231, 2.869], [4.715, 3.065, 2.144], [4.951, 7.35, 4.117], [6.4, 8.489, 5.776], [5.427, 10.589, 1.21], [3.036, 6.914, 2.723], [0.706, 5.909, 3.666], [2.341, 10.681, 3.844], [0.12, 3.163, 0.733], [0.06, 8.126, 0.259], [0.637, 3.579, 3.092], [6.67, 5.142, 4.842], [6.411, 8.43, 8.356], [0.944, 8.064, 2.54], [3.563, 10.23, 10.715], [5.659, 8.666, 10.646], [3.807, 8.678, 8.803], [2.231, 6.327, 5.431], [1.569, 9.909, 1.294], [6.355, 9.263, 3.098], [6.914, 4.627, 8.938], [8.371, 8.759, 9.925], [4.056, 1.051, 5.583], [5.735, 10.873, 9.637], [1.887, 7.691, 7.346]], "Mo": [[10.293, 3.398, 6.178], [2.521, 10.284, 6.757], [1.954, 6.398, 9.707], [9.981, 10.548, 8.692], [10.077, 4.51, 8.891], [4.187, 3.973, 9.102], [0.19, 9.51, 6.432], [1.243, 4.838, 7.66], [3.082, 2.966, 6.903], [10.445, 6.347, 6.452], [7.331, 3.185, 2.92], [0.849, 1.518, 7.814], [3.457, 0.988, 8.579], [1.406, 9.663, 9.168], [7.954, 0.527, 3.295], [9.437, 0.621, 5.998], [1.558, 1.033, 10.521], [8.58, 2.418, 7.845], [1.179, 5.61, 1.023], [10.582, 7.486, 8.681], [9.209, 4.875, 4.364], [1.827, 3.508, 9.796], [5.481, 0.953, 3.396], [1.039, 1.425, 5.372], [3.577, 5.167, 0.617], [6.747, 0.089, 5.396], [4.18, 2.068, 10.755], [8.81, 8.819, 7.206], [7.603, 2.659, 5.316]]}}, "notes_on_the_results": {"known_limit": "A later test found that the cells of amorphous Cu₇₁Mo₂₉ have partly unmixed. On average, Cu is 87% of the atoms in a cell's richer half and 53% in the other, where a random mix would give about 78% and 64%. The means over the cells may therefore depend on their size, and needn't be a uniform film's."}, "run_times": ["tight r²SCAN relaxation in our DFT code, 5 runs (99 to 101 atoms): 55 to 110 s each on 16 vCPUs (AMD EPYC, Intel Xeon).", "r²SCAN relaxations in our DFT code at a strain of each sign, 22 runs (99 to 101 atoms): 58 to 250 s each on 16 vCPUs (AMD EPYC, Intel Xeon)."]}